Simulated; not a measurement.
{"series": "X• + H₂ → X–H + H (X is the site's own atom), at the dangling bond that H160 leaves in a stack of Si₃N₄ on the polar faces of Al₀.₂₅Ga₀.₇₅N, and in stacks of the same bonding, by the channel's share of Al", "what_changes": "the channel's share of Al", "about": "These values are gathered from the members' own records, and the series may have further members that aren't given here. A pair of members is compared in the methods that have both. The methods disagree on it if two put it in opposite orders, each by more than any stated margin, and it's otherwise too close to tell if one is within that margin. Signs are counted likewise. A percentage is null where the mean size is within the margin. Agreement between methods doesn't show that they're right.", "quantities": [{"quantity": "the reverse barrier, in eV", "methods_and_checks": ["Plane-wave PAW DFT, with waves that fade out about a cutoff of 510 eV and end at 561, the one k-point (¼, ¼, ¼) and 0.01 eV of Gaussian smearing. A learned potential proposed each route, and r²SCAN and HSE06 each relaxed its ends and its elastic band, unless a member's note says otherwise. The other hybrids are single points on HSE06's path, and the other functionals on r²SCAN's. Each member has its own lowest route, so the partner atoms can differ, as well as what the series changes. A route has a start and an end. Each is this route's own local minimum, with the reactants or the products side by side, and their lowest form can lie well under it. A site alone was relaxed once from the clean stack's structure, with no search for lower forms. Against 10 measured activation energies of H₂'s reaction with dangling bonds and of the H's loss, with zero-point terms, HSE06 was 0.35 eV off on average (16% of their size). That missed our marks, but beat predicting no change between like cases. The others' mean misses were: HISS 0.36 eV (17%), r²SCAN 0.39 eV (18%). At the Si and Ge of a channel, its barriers counted from H₂ in the gas were on average 0.33 eV too low (21%), and its energies to free an H atom 0.48 eV too high (18%). Some of the measured barriers count from H₂ dissolved in the oxide, which could move that first error by 0.1 eV (6%) either way. Those are all in Si, SiGe, SiC or SiO₂, and no other material's, passivant's or step's energy was checked."], "members": [{"member": "0%: a dangling bond on Ga, backed by three N, with GaN", "note": "In HSE06 and r²SCAN the H that is given off ends bonded to Si203, and not as a free atom. In HSE06 and r²SCAN the program warned that an end may lie above its minimum, which would make the barrier from it too low. In HSE06 the path passes a well of at least 0.40 eV, so it is more than one step, and only one of its tops was climbed. In HSE06 the path dips at least 0.33 eV under its start on that side of the top, so the barrier from that dip is higher.", "HSE06": 0.29, "HISS": 0.36, "LC-ωPBE": 0.29, "r²SCAN": 0.31, "r²SCAN+rVV10": 0.3, "RPBE": 0.28}, {"member": "25%: a dangling bond on Ga, backed by three N, with Al₀.₂₅Ga₀.₇₅N", "note": "In HSE06 and r²SCAN the H that is given off ends bonded to Al136, and not as a free atom. In HSE06 and r²SCAN the program warned that an end may lie above its minimum, which would make the barrier from it too low. In HSE06 the path from the end has to climb at least 0.31 eV out of a well past the top, which is more than its barrier. So no rate is given that way. In HSE06 the path passes a well of at least 0.31 eV, so it is more than one step, and only one of its tops was climbed. In HSE06 the path dips at least 0.22 eV under its start on that side of the top, so the barrier from that dip is higher. In r²SCAN the path from the end has to climb at least 0.37 eV out of a well past the top, which is more than its barrier. So no rate is given that way. In r²SCAN the path passes a well of at least 0.37 eV, so it is more than one step, and only one of its tops was climbed. In r²SCAN the path dips at least 0.31 eV under its start on that side of the top, so the barrier from that dip is higher.", "HSE06": 0.1, "HISS": 0.14, "LC-ωPBE": 0.16, "r²SCAN": 0.05, "r²SCAN+rVV10": 0.04, "RPBE": 0.02}], "agreement": {"margin": 0.05, "all methods": {"on_each_member's_sign": {"agree": 1, "disagree": 0, "too_close_to_tell": 1}, "on_each_pair's_order": {"agree": 1, "disagree": 0}}, "HISS against HSE06": {"on_each_member's_sign": {"agree": 2, "disagree": 0}, "on_each_pair's_order": {"agree": 1, "disagree": 0}, "mean_difference": 0.055, "mean_absolute_difference_as_percent_of_the_mean_size": 28.2, "mean_absolute_difference_in_changes_between_members_as_percent_of_their_mean_size": 15.8}, "LC-ωPBE against HSE06": {"on_each_member's_sign": {"agree": 2, "disagree": 0}, "on_each_pair's_order": {"agree": 1, "disagree": 0}, "mean_difference": 0.03, "mean_absolute_difference_as_percent_of_the_mean_size": 15.4, "mean_absolute_difference_in_changes_between_members_as_percent_of_their_mean_size": 31.6}, "r²SCAN against HSE06": {"on_each_member's_sign": {"agree": 1, "disagree": 0, "too_close_to_tell": 1}, "on_each_pair's_order": {"agree": 1, "disagree": 0}, "mean_difference": -0.015, "mean_absolute_difference_as_percent_of_the_mean_size": 17.9, "mean_absolute_difference_in_changes_between_members_as_percent_of_their_mean_size": 36.8}, "r²SCAN+rVV10 against HSE06": {"on_each_member's_sign": {"agree": 1, "disagree": 0, "too_close_to_tell": 1}, "on_each_pair's_order": {"agree": 1, "disagree": 0}, "mean_difference": -0.025, "mean_absolute_difference_as_percent_of_the_mean_size": 17.9, "mean_absolute_difference_in_changes_between_members_as_percent_of_their_mean_size": 36.8}, "RPBE against HSE06": {"on_each_member's_sign": {"agree": 1, "disagree": 0, "too_close_to_tell": 1}, "on_each_pair's_order": {"agree": 1, "disagree": 0}, "mean_difference": -0.045, "mean_absolute_difference_as_percent_of_the_mean_size": 23.1, "mean_absolute_difference_in_changes_between_members_as_percent_of_their_mean_size": 36.8}}}, {"quantity": "the top's height over the separated reactants, with the site neutral, any molecule in the gas and any carrier at the band edge of the material that each member names, in eV", "methods_and_checks": ["Plane-wave PAW DFT, with waves that fade out about a cutoff of 510 eV and end at 561, the one k-point (¼, ¼, ¼) and 0.01 eV of Gaussian smearing. A learned potential proposed each route, and r²SCAN and HSE06 each relaxed its ends and its elastic band, unless a member's note says otherwise. The other hybrids are single points on HSE06's path, and the other functionals on r²SCAN's. Each member has its own lowest route, so the partner atoms can differ, as well as what the series changes. A route has a start and an end. Each is this route's own local minimum, with the reactants or the products side by side, and their lowest form can lie well under it. A site alone was relaxed once from the clean stack's structure, with no search for lower forms. Against 10 measured activation energies of H₂'s reaction with dangling bonds and of the H's loss, with zero-point terms, HSE06 was 0.35 eV off on average (16% of their size). That missed our marks, but beat predicting no change between like cases. The others' mean misses were: HISS 0.36 eV (17%), r²SCAN 0.39 eV (18%). At the Si and Ge of a channel, its barriers counted from H₂ in the gas were on average 0.33 eV too low (21%), and its energies to free an H atom 0.48 eV too high (18%). Some of the measured barriers count from H₂ dissolved in the oxide, which could move that first error by 0.1 eV (6%) either way. Those are all in Si, SiGe, SiC or SiO₂, and no other material's, passivant's or step's energy was checked."], "members": [{"member": "0%: a dangling bond on Ga, backed by three N, with GaN", "note": "In HSE06 and r²SCAN the H that is given off ends bonded to Si203, and not as a free atom. In HSE06 and r²SCAN the program warned that an end may lie above its minimum, which would make the barrier from it too low. In HSE06 the path passes a well of at least 0.40 eV, so it is more than one step, and only one of its tops was climbed. In HSE06 the path dips at least 0.33 eV under its start on that side of the top, so the barrier from that dip is higher."}, {"member": "25%: a dangling bond on Ga, backed by three N, with Al₀.₂₅Ga₀.₇₅N", "note": "In HSE06 and r²SCAN the H that is given off ends bonded to Al136, and not as a free atom. In HSE06 and r²SCAN the program warned that an end may lie above its minimum, which would make the barrier from it too low. In HSE06 the path from the end has to climb at least 0.31 eV out of a well past the top, which is more than its barrier. So no rate is given that way. In HSE06 the path passes a well of at least 0.31 eV, so it is more than one step, and only one of its tops was climbed. In HSE06 the path dips at least 0.22 eV under its start on that side of the top, so the barrier from that dip is higher. In r²SCAN the path from the end has to climb at least 0.37 eV out of a well past the top, which is more than its barrier. So no rate is given that way. In r²SCAN the path passes a well of at least 0.37 eV, so it is more than one step, and only one of its tops was climbed. In r²SCAN the path dips at least 0.31 eV under its start on that side of the top, so the barrier from that dip is higher.", "HSE06": 1.14, "HISS": 1.17, "LC-ωPBE": 1.15, "r²SCAN": 1.01, "r²SCAN+rVV10": 0.88, "RPBE": 1.4}]}, {"quantity": "the reaction energy between the separated reactants and products, in eV", "methods_and_checks": ["Plane-wave PAW DFT, with waves that fade out about a cutoff of 510 eV and end at 561, the one k-point (¼, ¼, ¼) and 0.01 eV of Gaussian smearing. A learned potential proposed each route, and r²SCAN and HSE06 each relaxed its ends and its elastic band, unless a member's note says otherwise. The other hybrids are single points on HSE06's path, and the other functionals on r²SCAN's. Each member has its own lowest route, so the partner atoms can differ, as well as what the series changes. A route has a start and an end. Each is this route's own local minimum, with the reactants or the products side by side, and their lowest form can lie well under it. A site alone was relaxed once from the clean stack's structure, with no search for lower forms. Against 10 measured activation energies of H₂'s reaction with dangling bonds and of the H's loss, with zero-point terms, HSE06 was 0.35 eV off on average (16% of their size). That missed our marks, but beat predicting no change between like cases. The others' mean misses were: HISS 0.36 eV (17%), r²SCAN 0.39 eV (18%). At the Si and Ge of a channel, its barriers counted from H₂ in the gas were on average 0.33 eV too low (21%), and its energies to free an H atom 0.48 eV too high (18%). Some of the measured barriers count from H₂ dissolved in the oxide, which could move that first error by 0.1 eV (6%) either way. Those are all in Si, SiGe, SiC or SiO₂, and no other material's, passivant's or step's energy was checked."], "members": [{"member": "0%: a dangling bond on Ga, backed by three N, with GaN", "note": "In HSE06 and r²SCAN the H that is given off ends bonded to Si203, and not as a free atom. In HSE06 and r²SCAN the program warned that an end may lie above its minimum, which would make the barrier from it too low. In HSE06 the path passes a well of at least 0.40 eV, so it is more than one step, and only one of its tops was climbed. In HSE06 the path dips at least 0.33 eV under its start on that side of the top, so the barrier from that dip is higher.", "HSE06": 1.05, "HISS": 0.95, "LC-ωPBE": 0.89, "r²SCAN": 1.13, "r²SCAN+rVV10": 1.09, "RPBE": 1.33}, {"member": "25%: a dangling bond on Ga, backed by three N, with Al₀.₂₅Ga₀.₇₅N", "note": "In HSE06 and r²SCAN the H that is given off ends bonded to Al136, and not as a free atom. In HSE06 and r²SCAN the program warned that an end may lie above its minimum, which would make the barrier from it too low. In HSE06 the path from the end has to climb at least 0.31 eV out of a well past the top, which is more than its barrier. So no rate is given that way. In HSE06 the path passes a well of at least 0.31 eV, so it is more than one step, and only one of its tops was climbed. In HSE06 the path dips at least 0.22 eV under its start on that side of the top, so the barrier from that dip is higher. In r²SCAN the path from the end has to climb at least 0.37 eV out of a well past the top, which is more than its barrier. So no rate is given that way. In r²SCAN the path passes a well of at least 0.37 eV, so it is more than one step, and only one of its tops was climbed. In r²SCAN the path dips at least 0.31 eV under its start on that side of the top, so the barrier from that dip is higher.", "HSE06": 1.05, "HISS": 0.95, "LC-ωPBE": 0.89, "r²SCAN": 1.13, "r²SCAN+rVV10": 1.09, "RPBE": 1.33}], "agreement": {"margin": 0.05, "all methods": {"on_each_member's_sign": {"agree": 2, "disagree": 0}, "on_each_pair's_order": {"agree": 0, "disagree": 0, "too_close_to_tell": 1}}, "HISS against HSE06": {"on_each_member's_sign": {"agree": 2, "disagree": 0}, "on_each_pair's_order": {"agree": 0, "disagree": 0, "too_close_to_tell": 1}, "mean_difference": -0.1, "mean_absolute_difference_as_percent_of_the_mean_size": 9.5, "mean_absolute_difference_in_changes_between_members_as_percent_of_their_mean_size": null}, "LC-ωPBE against HSE06": {"on_each_member's_sign": {"agree": 2, "disagree": 0}, "on_each_pair's_order": {"agree": 0, "disagree": 0, "too_close_to_tell": 1}, "mean_difference": -0.16, "mean_absolute_difference_as_percent_of_the_mean_size": 15.2, "mean_absolute_difference_in_changes_between_members_as_percent_of_their_mean_size": null}, "r²SCAN against HSE06": {"on_each_member's_sign": {"agree": 2, "disagree": 0}, "on_each_pair's_order": {"agree": 0, "disagree": 0, "too_close_to_tell": 1}, "mean_difference": 0.08, "mean_absolute_difference_as_percent_of_the_mean_size": 7.6, "mean_absolute_difference_in_changes_between_members_as_percent_of_their_mean_size": null}, "r²SCAN+rVV10 against HSE06": {"on_each_member's_sign": {"agree": 2, "disagree": 0}, "on_each_pair's_order": {"agree": 0, "disagree": 0, "too_close_to_tell": 1}, "mean_difference": 0.04, "mean_absolute_difference_as_percent_of_the_mean_size": 3.8, "mean_absolute_difference_in_changes_between_members_as_percent_of_their_mean_size": null}, "RPBE against HSE06": {"on_each_member's_sign": {"agree": 2, "disagree": 0}, "on_each_pair's_order": {"agree": 0, "disagree": 0, "too_close_to_tell": 1}, "mean_difference": 0.28, "mean_absolute_difference_as_percent_of_the_mean_size": 26.7, "mean_absolute_difference_in_changes_between_members_as_percent_of_their_mean_size": null}}}]}